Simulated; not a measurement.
{"formula": "CsAsOF4", "space_group": "P2_1/c", "property": "electronic permittivity and Born charges", "method": {"name": "HSE06 perturbation theory, with the ions held, on the structure from r²SCAN", "program": "dft", "known_error": "In our tests of HSE06 on 19 crystals without moments, the electronic permittivity was typically 2% from the measured one, and at worst 35% too low."}, "notes": ["The indices and the reflectance, at normal incidence, hold well below the gap and above the vibrations, and the polarisability is by Clausius and Mossotti's relation. A single permittivity is a mean over directions, and the single index and the reflectance follow from the mean electronic permittivity. The principal indices are listed lowest first, and the birefringence is their spread.", "Tensors have x along a and y in the plane of a and b, and a Born tensor is that of the atom at its site's listed position, with a row for each direction of the field. An element's sites are numbered in the structure's order.", "The structure's stability wasn't tested in HSE06.", "The remaining notes are on the crystal's structure and ground state.", "The gap of a halide in r²SCAN is typically 25 to 35% too narrow, by our tests."], "values": {"electronic_permittivity": 2.14, "refractive_index": 1.46, "principal_refractive_indices": [1.446, 1.464, 1.482], "birefringence": 0.036, "reflectance_below_the_gap": 0.035, "electronic_polarisability_Å3_per_formula_unit": 7.79, "electronic_permittivity_tensor": [[2.1, 0, -0.03], [0, 2.14, 0], [-0.03, 0, 2.19]], "born_charges_e": [{"site": "Cs", "mean": 1.36, "tensor": [[1.31, 0.01, 0], [-0.02, 1.38, -0.09], [0.04, -0.06, 1.4]]}, {"site": "As", "mean": 3.84, "tensor": [[3.54, -0.32, -0.01], [-0.22, 3.85, 0.19], [-0.13, 0.28, 4.14]]}, {"site": "O", "mean": -1.3, "tensor": [[-1.24, 0.11, 0.23], [0.13, -1.2, 0.24], [0.27, 0.26, -1.46]]}, {"site": "F1", "mean": -0.96, "tensor": [[-1.08, 0.05, 0.42], [0.03, -0.79, -0.06], [0.41, -0.07, -1.03]]}, {"site": "F2", "mean": -0.98, "tensor": [[-0.86, -0.4, -0.18], [-0.39, -1.23, -0.22], [-0.1, -0.09, -0.84]]}, {"site": "F3", "mean": -0.97, "tensor": [[-0.85, -0.23, -0.23], [-0.24, -1.06, -0.31], [-0.22, -0.34, -1.01]]}, {"site": "F4", "mean": -0.99, "tensor": [[-0.83, 0.18, -0.22], [0.17, -0.95, 0.24], [-0.27, 0.34, -1.2]]}]}, "structure": {"cell": {"a": 5.179, "b": 6.489, "c": 14.145, "beta": 96.16}, "sites": [["Cs", "4e", 0.0984, 0.1216, 0.1558], ["As", "4e", 0.4662, 0.609, 0.0779], ["O", "4e", 0.2968, 0.0869, 0.5053], ["F", "4e", 0.2238, 0.6168, 0.1563], ["F", "4e", 0.3009, 0.685, 0.5159], ["F", "4e", 0.3543, 0.2022, 0.854], ["F", "4e", 0.376, 0.5764, 0.8426]], "relaxed_in": "r²SCAN", "starting_structure": "a calculated one from the Materials Project"}, "ground_state": {"method": "r²SCAN", "program": "dft", "energy_above_hull_meV_per_atom": 0, "magnetic_order": "none"}, "run_times": {"this_property": ["HSE06 single point (28 atoms, 9 k-points): 35 s on 16 vCPUs (Intel Xeon).", "HSE06 DFPT permittivity and Born charges with their ground state (28 atoms, 9 k-points, further k-points of its own for the field's response): 88 s on 32 vCPUs (Intel Xeon).", "Together these used 56 vCPU-minutes."]}}